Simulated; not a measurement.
{"formula": "Ca5P3F", "space_group": "P6_3/mcm", "property": "Seebeck coefficient against doping and temperature", "of": {"carriers": "holes"}, "method": {"name": "Boltzmann equation at a constant relaxation time, on r²SCAN's bands with spin–orbit coupling", "program": "The DFT code and BoltzTraP2 26.3.1", "known_error": "In our only tests with gaps over 1 eV in r²SCAN, on three oxides and TiCoSb, whose gaps reach 2.2 eV, it fell short of all 14 measured coefficients, typically by a third."}, "notes": ["BoltzTraP2 interpolated the bands from 64 k-points that symmetry leaves distinct, and misses further points near the edges by about 3 meV.", "Each mass is that of one parabolic band with as many holes and the same conductivity or Seebeck coefficient. Those are of the holes alone, and count the undoped crystal's own among them.", "The values without an axis are for grains of all orientations side by side.", "While one sign of carrier conducts, the coefficient depends on how the relaxation time changes with energy, and not on its length. The second set of values has scattering in proportion to the density of states, which in doped crystals missed measurements by more, nearly always falling short, and sometimes had the wrong sign.", "The highest power factor is sought among the dopings of 10¹⁷ to 10²¹ per cm³ that give the coefficient the carriers' own sign, and leave the Fermi level within 0.5 eV of the gap.", "Doping only moves the Fermi level in the static crystal's bands, which is crude at 10²¹ per cm³. Phonon drag and polarons are left out, and whether the crystal can be so doped or so heated isn't calculated."], "caution": "Some of these results are doubtful; see the notes after them.", "structure": {"cell": {"a": 8.237, "c": 6.509}, "sites": [["Ca", "4d", "1/3", "2/3", 0], ["Ca", "6g", 0.2468, 0, 0.25], ["P", "6g", 0.6086, 0, 0.25], ["F", "2b", 0, 0, 0]], "relaxed_in": "r²SCAN", "starting_structure": "a calculated one from the Open Quantum Materials Database"}, "values": {"net_doping_per_cm3": [1e+18, 1e+19, 1e+20, 1e+21], "seebeck_coefficient_microvolt_per_K": {"300 K": [309, 134, 38, null], "600 K": [403, 214, 75, null], "900 K": [452, 268, 109, null]}, "seebeck_coefficient_with_scattering_by_density_of_states_microvolt_per_K": {"300 K": [255, 90, 12, null], "600 K": [343, 157, 29, null], "900 K": [393, 204, 49, null]}, "seebeck_coefficient_by_axis_microvolt_per_K": {"a": {"300 K": [309, 133, 38, null], "600 K": [402, 213, 74, null], "900 K": [452, 267, 108, null]}, "c": {"300 K": [309, 134, 38, null], "600 K": [403, 214, 76, null], "900 K": [452, 269, 110, null]}}, "conductivity_over_relaxation_time_1e18_per_ohm_m_s": {"300 K": [0.12, 1.2, 9.0, null], "600 K": [0.11, 1.1, 8.6, null], "900 K": [0.11, 0.99, 8.2, null]}, "conductivity_over_relaxation_time_by_axis_1e18_per_ohm_m_s": {"a": {"300 K": [0.081, 0.77, 5.8, null], "600 K": [0.073, 0.71, 5.6, null], "900 K": [0.069, 0.64, 5.3, null]}, "c": {"300 K": [0.21, 2.0, 15, null], "600 K": [0.19, 1.8, 15, null], "900 K": [0.18, 1.7, 14, null]}}, "undoped_seebeck_coefficient_microvolt_per_K": {"600 K": 636, "900 K": 426}, "undoped_seebeck_coefficient_with_scattering_by_density_of_states_microvolt_per_K": {"600 K": 814, "900 K": 535}, "undoped_seebeck_coefficient_by_axis_microvolt_per_K": {"a": {"600 K": 683, "900 K": 448}, "c": {"600 K": 601, "900 K": 411}}, "undoped_conductivity_over_relaxation_time_1e18_per_ohm_m_s": {"600 K": 0.0005, "900 K": 0.022}, "undoped_conductivity_over_relaxation_time_by_axis_1e18_per_ohm_m_s": {"a": {"600 K": 0.00032, "900 K": 0.014}, "c": {"600 K": 0.00086, "900 K": 0.037}}, "undoped_carriers_of_each_sign_per_cm3": {"600 K": 3900000000000000.0, "900 K": 1.9e+17}, "fermi_level_below_the_valence_band_top_eV": {"300 K": [-0.02, 0.06, 0.27, null], "600 K": [-0.11, 0.02, 0.26, null], "900 K": [-0.22, -0.03, 0.24, null]}, "conductivity_mass_in_electron_masses": {"300 K": [0.23, 0.24, 0.31, null], "600 K": [0.25, 0.26, 0.33, null], "900 K": [0.28, 0.29, 0.34, null]}, "seebeck_mass_in_electron_masses": {"300 K": [0.24, 0.24, 0.27, null], "600 K": [0.25, 0.25, 0.28, null], "900 K": [0.26, 0.26, 0.29, null]}, "highest_power_factor_over_relaxation_time_1e10_W_per_m_K2_s": {"300 K": 2.1, "600 K": 5.7, "900 K": 10}, "doping_at_that_power_factor_per_cm3": {"300 K": 1e+19, "600 K": 3e+19, "900 K": 6e+19}, "seebeck_coefficient_at_that_power_factor_microvolt_per_K": {"300 K": 136, "600 K": 136, "900 K": 140}, "gap_of_these_bands_eV": 1.01}, "ground_state": {"method": "r²SCAN", "program": "dft", "energy_above_hull_meV_per_atom": 0, "magnetic_order": "none"}, "notes_on_the_results": {"notes": ["The bands have a gap of 1.01 eV, against a gap of 1.01 eV without spin–orbit coupling.", "Within 0.3 eV of their top, the valence bands have maxima at Γ (one valley).", "The undoped values hang on the gap, and the coefficient above all on the assumption that electrons and holes have the same relaxation time. At 600 K they hold only for a perfect crystal, since a real one's defects can outnumber so few carriers. At 600 K the coefficient can be tens of μV/K off, since the sums count no state over 18 kT from the Fermi level. At 300 K the gap is too wide for the sums to give them.", "A null Seebeck coefficient at one doping is where the Fermi level would lie over 0.5 eV beyond the gap, which wasn't calculated.", "The remaining notes are on the crystal's structure and ground state.", "At its size, the gap in r²SCAN is typically 20 to 40% too narrow, by our tests, and can be under half the real one."]}, "run_times": {"this_property": ["r²SCAN+SOC single point with band energies, 3 runs (18 atoms, 36 k-points): from 20 s (bands at 20 k-points) to 42 s (bands at 54 k-points) on 16 vCPUs (AMD EPYC), summing to 85 s.", "BoltzTraP2, band interpolation and Boltzmann transport (18 atoms, 10 bands, 64 irreducible k-points): 3 s on 4 vCPUs (AMD EPYC).", "BoltzTraP2, band interpolation and search for valleys (18 atoms, 10 bands, 64 irreducible k-points): 2 s on 4 vCPUs (AMD EPYC).", "Together these used 23 vCPU-minutes."]}}